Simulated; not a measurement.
{"formula": "TbVO2(SeO3)2", "space_group": "P2_1/m", "property": "orbital make-up of the electronic states", "method": {"name": "r²SCAN, with Löwdin's projections of the states", "program": "our DFT code", "known_error": "In our tests on 61 crystals, our DFT code and VASP agreed within 0.05 eV on a centre and 1 point on a share nine times in ten, but another choice of orbitals often changes a share by 10 to 60% of itself, and typically moves a centre by 0.1 eV, or by 0.3 for an early metal's d and 0.7 for a metal's p."}, "notes": ["Our DFT code projects the states on free atoms' orbitals, made orthogonal by Löwdin's method, and our own script averages over energy, so counts and shares are approximate.", "A shell's centre is the mean energy of the middle 80% of its filled states, over all its element's atoms, and its marks are the means around their 10% and 90% points. Its count includes its share of the bonds, so a formally empty shell has one too.", "What a shell has below the lowest energy that is counted, as in the 2s bands of N, O and F, is left out, so its count can be short.", "Energies are from the valence-band top, and states are counted down to −12 eV. A shell may have gaps between its marks, so its centre is a mean and needn't be a level. Weight in a distant band can pull a mark far out, and the centre too.", "The shares of the highest filled and the lowest empty state are means over any states that are degenerate with them. Those within 0.3 eV can differ, since a flatter band nearby can outweigh that state.", "The rest of the states lies in shells that aren't named, such as most elements' outer s, or in no orbital, as between the atoms. Most metals' empty p shells aren't projected on, so their neighbours' counts and shares take in part of that weight.", "The d shell of Tb is wide enough to take in part of the neighbours' states, so its weight in the filled states can be too high.", "These states are calculated without spin–orbit coupling, which would split Se 4p.", "The remaining notes are on the crystal's structure and ground state.", "Tb is calculated as trivalent, with its 4f electrons held in the core, so their moment and levels are left out. Its PAW file is pslibrary's, regenerated with an added f projector that was set by agreement with VASP.", "Tb's filled 4f level can really lie above the anions' bands, and narrow the gap greatly.", "The gap in r²SCAN is typically 20 to 30% too narrow, by our tests."], "structure": {"cell": {"a": 6.686, "b": 6.943, "c": 13.512, "beta": 90.96}, "sites": [["Tb", "2e", 0.0775, 0.25, 0.0658], ["Tb", "2e", 0.6314, 0.25, 0.8638], ["V", "4f", 0.3784, 0.0092, 0.6187], ["Se", "2e", 0.0378, 0.25, 0.3464], ["Se", "2e", 0.1129, 0.25, 0.84], ["Se", "2e", 0.5481, 0.25, 0.1339], ["Se", "2e", 0.7982, 0.25, 0.594], ["O", "2e", 0.3067, 0.25, 0.5773], ["O", "2e", 0.3118, 0.25, 0.9189], ["O", "2e", 0.5758, 0.25, 0.3843], ["O", "2e", 0.7114, 0.25, 0.0378], ["O", "2e", 0.7962, 0.25, 0.7177], ["O", "2e", 0.9827, 0.25, 0.2257], ["O", "4f", 0.0231, 0.577, 0.0984], ["O", "4f", 0.0962, 0.5541, 0.6116], ["O", "4f", 0.3573, 0.5552, 0.4336], ["O", "4f", 0.3787, 0.0739, 0.1031], ["O", "4f", 0.4214, 0.059, 0.7341]], "relaxed_in": "r²SCAN", "starting_structure": "a measured one from the Crystallography Open Database"}, "values": {"filled_shells": {"Tb 5d": {"electrons_per_atom": 1.2, "centre_eV": -3.5, "lower_mark_eV": -6.7, "upper_mark_eV": -1.3}, "V 3d": {"electrons_per_atom": 2.9, "centre_eV": -3.5, "lower_mark_eV": -5.5, "upper_mark_eV": -1.5}, "Se 4p": {"electrons_per_atom": 2.1, "centre_eV": -4.88, "lower_mark_eV": -6.4, "upper_mark_eV": -1.3}, "O 2p": {"electrons_per_atom": 4.8, "centre_eV": -2.73, "lower_mark_eV": -5.8, "upper_mark_eV": -0.8}}, "shares_within_0.3_eV_of_the_valence_band_top_percent": {"O 2p": 75, "Se 4p": 11, "V 3d": 2, "Tb 5d": 1, "the rest": 11}, "shares_within_0.3_eV_of_the_conduction_band_bottom_percent": {"V 3d": 81, "O 2p": 16, "Se 4p": 1, "the rest": 1}, "shares_of_the_highest_filled_state_percent": {"O 2p": 82, "Se 4p": 7, "V 3d": 1, "the rest": 9}, "shares_of_the_lowest_empty_state_percent": {"V 3d": 86, "O 2p": 13, "the rest": 1}}, "ground_state": {"method": "r²SCAN", "program": "our DFT code", "energy_above_hull_meV_per_atom": 0, "magnetic_order_without_4f_moments": "none"}, "run_times": {"this_property": ["Our DFT code, r²SCAN single point with density of states (48 atoms, 48 k-points, 288-point k-mesh for the density of states): 4.3 min on 16 vCPUs (Intel Xeon)."]}}